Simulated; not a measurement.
{"material": "amorphous Ta₅₀Ir₅₀", "nominal_atomic_percent": {"Ir": 50, "Ta": 50}, "how_its_cells_were_made": "The learned potential PET-MAD-S 1.6 cooled 6 melts of about 100 atoms (starting temperature 2700 to 3200 K) at 21 to 25 K/ps, with its pressure corrected to DFT's, to 45% of their starting temperature, and then to 300 K in a few ps. VASP, in r²SCAN at one k-point, without spin, then relaxed each glass's atoms and volume at 0 K. So fast a quench leaves more disorder than a real glass has, and the composition may really crystallise or unmix.", "cell": "Number 4 of 6. One cell's values scatter about the glass's.", "atoms_in_the_cell": {"Ir": 50, "Ta": 50}, "structure": {"method": "A learned potential's quench, relaxed in r²SCAN by VASP.", "cubic_cell_side_angstrom": 11.838, "positions_angstrom": {"Ir": [[6.75, 1.45, 5.5], [10.57, 2.1, 10.43], [5.61, 10.01, 10.18], [4.69, 3.81, 1.58], [9.4, 2.06, 0.96], [11.25, 11.82, 0.22], [1.52, 0.46, 4.63], [10.48, 9.82, 7.29], [10.27, 5.94, 1.96], [9.25, 7.77, 5.9], [7.15, 8.29, 4.17], [1.03, 9.56, 11.52], [3.32, 6.85, 3.75], [5.64, 3.19, 9.42], [4.18, 1.03, 5.55], [10.82, 0.34, 5.56], [7.43, 4.25, 6.14], [7.78, 5.23, 8.9], [9.56, 3.46, 3.22], [2.09, 8.2, 6.22], [7.77, 7.12, 1.63], [7.26, 0.73, 9.83], [1.56, 5.04, 10.65], [3.24, 10.75, 9.07], [3.87, 4.03, 4.32], [10.64, 4.87, 9.37], [10.64, 2.45, 7.57], [5.35, 1.55, 3.01], [3.97, 6.16, 11.73], [10.79, 5.6, 4.66], [2.38, 9.44, 3.92], [10.38, 10.71, 2.85], [8.19, 9.04, 11.47], [8.64, 0.17, 7.26], [0.24, 4.02, 2.72], [2.05, 6.79, 8.54], [1.05, 0.33, 7.54], [7.04, 9.53, 6.75], [0.54, 6.87, 0.64], [3.03, 4.17, 8.46], [0.65, 4.6, 7.1], [5.66, 5.95, 4.86], [3.61, 10.39, 0.29], [10.57, 9.63, 10.11], [3.57, 1.25, 0.93], [0.99, 2.26, 0.65], [8.26, 3.33, 10.74], [5.06, 9.16, 2.53], [6.82, 7.72, 9.42], [0.58, 7.49, 3.43]], "Ta": [[11.74, 7.13, 6.79], [6.45, 2.24, 0.43], [6.31, 5.23, 11.24], [1.02, 9.54, 8.36], [7.99, 0.85, 2.82], [10.6, 8.95, 0.85], [4.48, 8.62, 7.99], [3.49, 3.28, 11.05], [4.88, 5.91, 9.1], [11.77, 7.2, 10.02], [3.6, 6.03, 6.55], [0.84, 2.87, 9.27], [1.44, 11.22, 1.77], [11.73, 2.86, 5.16], [2.38, 2.35, 3.02], [5.79, 11.78, 7.54], [0.06, 9.79, 4.94], [7.91, 9.76, 2.15], [4.76, 8.57, 5.25], [8.06, 10.18, 9.08], [6.2, 10.99, 4.35], [6.6, 3.6, 3.68], [8.69, 11.61, 11.79], [3.78, 11.37, 3.19], [5.16, 3.43, 6.77], [3.38, 1.55, 8.38], [4.76, 0.69, 10.47], [10.72, 0.07, 8.96], [8.09, 2.64, 8.21], [8.21, 5.84, 4.03], [1.57, 5.21, 4.62], [9.93, 8.13, 3.47], [6.85, 6.83, 6.89], [8.04, 4.45, 1.36], [5.95, 11.37, 1.1], [3.03, 10.75, 6.34], [3.05, 8.25, 10.43], [9.33, 7.55, 8.51], [9.08, 2.29, 5.33], [2.61, 8.23, 1.56], [11.16, 4.32, 0.12], [9.06, 6.41, 11.15], [9.66, 5.02, 6.92], [5.41, 6.21, 2.31], [1.76, 0.45, 10.69], [2.36, 2.74, 6.15], [11.25, 1.35, 2.75], [8.83, 10.49, 5.04], [2.28, 5.12, 1.59], [5.66, 8.21, 0.17]]}}, "density": {"method": "The volume that VASP's r²SCAN gave after the learned potential's quench.", "known_error": "Against 31 measured amorphous metals it was 3% high on average, and its root-mean-square error in a change was 9%.", "g_per_cm3": 18.7}, "resistivity": {"method": "Calculated by the Kubo–Greenwood formula, in r²SCAN without spin, by our plane-wave PAW DFT code, at 500 eV on a shifted 3×3×3 mesh. The formula's delta function is broadened to a half-width of 0.1 eV at 1/e of its height. The conductivity is averaged over the axes. The structure is VASP's relaxed one, with no thermal motion, so the temperature enters only by the Fermi function. Spin–orbit coupling, localisation beyond the cell, and a real sample's impurities, voids and surfaces are left out.", "known_error": "It narrowly missed our bar on 93 measured amorphous metals with under 40% of Mn, Fe and Co. It was about 10% low on average, and the root-mean-square error of the logarithm was 26% (32% among films), against 53% for one constant. By a split made afterwards, the 71 that are based on transition metals give 21% against 28%, with 83% of clearly different pairs in the right order, where our bar is 85%. All ten that measure over 300 µΩ cm came out at 0.4 to 0.7 of that. Only one of the 93 held nitrogen, and none was a boride or phosphide of an early transition metal.", "cautions": ["Some of these results are doubtful; see the notes after them."], "at_300_k_microohm_cm": 228.0, "at_other_broadenings_microohm_cm": {"0.05 eV": 248.0, "0.2 eV": 218.0, "0.4 eV": 197.0}, "notes_on_the_results": {"cautions": ["In this cell, the program found no broadening at which the conductivity is level at 300 K.", "The ten checked alloys that were calculated at over 200 µΩ cm came out at 0.5 to 1.4 of their measured values, and mostly too low."]}}, "density_of_states": {"method": "Our sums over the same levels, in r²SCAN without spin, by our plane-wave PAW DFT code, each broadened by exp(−x²/s²) with s = 0.15 eV, and counting both spins.", "known_error": "It wasn't checked against measurements. A measured Sommerfeld coefficient is larger than the bare one, by the electrons' coupling to vibrations and spins.", "at_the_fermi_level_per_ev_and_atom": 0.59}, "run_times": ["r²SCAN ground state and Kubo–Greenwood sums in our DFT code (100 atoms): 377 s on 16 vCPUs (AMD EPYC)."]}